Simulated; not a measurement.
{"formula": "Sc5GaSn3", "space_group": "P6_3/mcm", "property": "orbital make-up of the electronic states", "method": {"name": "r²SCAN, with Löwdin's projections of the states", "program": "our DFT code", "known_error": "In our tests on 61 crystals, our DFT code and VASP agreed within 0.05 eV on a centre and 1 point on a share nine times in ten, but another choice of orbitals often changes a share by 10 to 60% of itself, and typically moves a centre by 0.1 eV, or by 0.3 for an early metal's d and 0.7 for a metal's p."}, "notes": ["Our DFT code projects the states on free atoms' orbitals, made orthogonal by Löwdin's method, and our own script averages over energy, so counts and shares are approximate.", "A shell's centre is the mean energy of the middle 80% of its filled states, over all its element's atoms, and its marks are the means around their 10% and 90% points. Its count includes its share of the bonds, so a formally empty shell has one too.", "Energies are from the Fermi level, and states are counted down to −17 eV. A shell may have gaps between its marks, so its centre is a mean and needn't be a level. Weight in a distant band can pull a mark far out, and the centre too.", "Densities of states are of both spins, and are converged to about 5%, except beside narrow peaks and in dips. Those at the Fermi level are averaged over about 0.1 eV, so beside a steep edge they take in its tail.", "The rest of the states lies in shells that aren't named, such as most elements' outer s, or in no orbital, as between the atoms. Most metals' empty p shells aren't projected on, so their neighbours' counts and shares take in part of that weight.", "The d shell of Sc is wide enough to take in part of the neighbours' states, so its weight in the filled states and at the Fermi level can be too high.", "These states are calculated without spin–orbit coupling, which would split Sn 5p."], "caution": "The crystal's structure or ground state is in some doubt; see the notes after the results.", "structure": {"cell": {"a": 8.661, "c": 6.098}, "sites": [["Sc", "4d", "1/3", "2/3", 0], ["Sc", "6g", 0.2617, 0, 0.25], ["Ga", "2b", 0, 0, 0], ["Sn", "6g", 0.6126, 0, 0.25]], "relaxed_in": "r²SCAN", "starting_structure": "a calculated one from the Open Quantum Materials Database"}, "values": {"filled_shells": {"Sc 3d": {"electrons_per_atom": 1.9, "centre_eV": -1.53, "lower_mark_eV": -5.1, "upper_mark_eV": -0.2}, "Ga 4s": {"electrons_per_atom": 1.3, "centre_eV": -6.3, "lower_mark_eV": -8.3, "upper_mark_eV": -3.2}, "Ga 4p": {"electrons_per_atom": 2.3, "centre_eV": -2.43, "lower_mark_eV": -6.7, "upper_mark_eV": -0.4}, "Sn 5s": {"electrons_per_atom": 1.4, "centre_eV": -7.6, "lower_mark_eV": -8.7, "upper_mark_eV": -5.0}, "Sn 5p": {"electrons_per_atom": 3.2, "centre_eV": -2.37, "lower_mark_eV": -4.4, "upper_mark_eV": -0.9}}, "states_at_the_fermi_level_per_eV_per_atom": 0.92, "mean_states_per_eV_per_atom_in_ranges_from_the_fermi_level": {"−1.5 to 0 eV": 0.61, "−0.3 to 0 eV": 0.85, "0 to 0.3 eV": 0.79, "0 to 1.5 eV": 0.68}, "shares_at_the_fermi_level_percent": {"Sc 3d": 74, "Sn 5p": 11, "Ga 4p": 9, "Sn 5s": 1, "the rest": 5}, "states_at_the_fermi_level_per_eV_per_atom_of_its_element": {"Sc 3d": 1.23, "Ga 4s": 0.019, "Ga 4p": 0.75, "Sn 5s": 0.016, "Sn 5p": 0.3}}, "ground_state": {"method": "r²SCAN", "program": "our DFT code", "energy_above_hull_meV_per_atom": 0, "magnetic_order": "antiferromagnetic", "kind_of_order_is_decided_in_this_method": false}, "notes_on_the_results": {"notes": ["Within 1.5 eV of the Fermi level the density of states, per eV and atom and averaged over about 0.1 eV, is highest (0.96) at +0.55 eV. It stays above half of that from −0.53 to +1.08 eV. Within 1.5 eV of the Fermi level it is lowest (0.28) at −0.65 eV.", "The remaining notes are on the crystal's structure and ground state.", "The magnetic order is undecided, since the lowest states are too close to rank with confidence. DFT often gives a metal weak moments that the real one lacks, so this one's may not be real."]}, "run_times": {"this_property": ["Our DFT code, r²SCAN single point with density of states (18 atoms, 150 k-points, 891-point k-mesh for the density of states, spin-polarised): 2.5 min on 16 vCPUs (AMD EPYC)."]}}